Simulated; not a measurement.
{"formula": "Cu6Zn3As4S12", "space_group": "R3", "property": "point defect", "of": {"defect": "Li on Zn's site"}, "method": {"name": "HSE06 supercell at one k-point, with the atoms held where r²SCAN left them after a search in PBEsol, and corrected for its size", "program": "VASP 6.6.1, with our DFT code for the band gap and the permittivities, and pydefect 0.10.1 for the correction", "known_error": "Only two deep acceptors' levels were checked, which were 0.06 and 0.13 eV deeper than measured."}, "notes": ["Charges from +1 to −1 were calculated, in a supercell of 50 atoms whose images lie 9.9 Å apart. There, at one mean-value k-point, away from Γ, VASP relaxed ten defect structures with PBEsol, and then, with r²SCAN, the best at each charge that the defect held. A relaxation stops, often at its first step in the second functional, once it is predicted to gain under 4 meV more in the first or 8 meV in the second, and that gain is counted. One that runs out of steps may have up to 50 meV left. The size correction (after Kumagai and Oba) uses a static permittivity of 12.1 to 12.3 by axis.", "Only the nearest neighbours are listed, so longer bonds may be left out.", "A shallow level's depth isn't the hybrid's own, since the model takes its mass and permittivity from the study in r²SCAN.", "The remaining notes are on the crystal's structure and ground state.", "r²SCAN puts Cu's and Ag's filled d levels too high, so such a compound's gap is typically 0.6 to 1.1 eV too narrow, and can close."], "caution": "Some of these results are doubtful; see the notes after them.", "structure": {"cell": {"a": 13.43, "c": 9.141}, "sites": [["Cu", "9b", 0.037, 0.592, 0], ["Cu", "9b", 0.0526, 0.1674, 0.6776], ["Zn", "9b", 0.1067, 0.3584, 0.9963], ["As", "3a", 0, 0, 0.3121], ["As", "9b", 0.1629, 0.1168, 0.9969], ["S", "9b", 0.0311, 0.5977, 0.7501], ["S", "9b", 0.0453, 0.1694, 0.4274], ["S", "9b", 0.1052, 0.3551, 0.7393], ["S", "9b", 0.1921, 0.1317, 0.7541]], "relaxed_in": "r²SCAN", "starting_structure": "a calculated one from the Materials Cloud three-dimensional crystals database, as copied in the data set Massive Atomic Diversity"}, "values": {"host_band_gap_eV": 1.64, "stable_charges": [0, -1], "transition_levels": [{"charges": "0/-1", "above_valence_band_eV": 0.07, "below_conduction_band_eV": 1.57, "kind": "shallow acceptor"}]}, "ground_state": {"method": "r²SCAN", "program": "our DFT code", "energy_above_hull_meV_per_atom": 32, "magnetic_order": "none"}, "notes_on_the_results": {"notes": ["VASP then ran HSE06 on two of the defect's structures and on the perfect cell, with the atoms held. Those are the states that were stable in r²SCAN or might become so, and the hybrid hasn't tested any other charge. The valence-band top is the perfect cell's highest level, moved by r²SCAN's step from its k-point to the true top, and the gap of 1.6 eV is HSE06's by our DFT code.", "As the Fermi level rises through the gap, the defect's charge goes from 0 to −1. (0/−1) is shallow: no deeper state of its hole was found, and a hydrogen-like model with a calculated band mass of 0.76 free-electron masses binds it by roughly 0.069 eV. No positive state was found to be stable in the gap.", "Counting from the valence-band top, the study from r²SCAN's energies, in the same gap, has (0/−1) shallow, about 0.069 eV from the valence-band top by a hydrogen-like model.", "At a charge of −1, it has 4 S at 2.37 to 2.43 Å, where Zn had 4 S at 2.32 to 2.37 Å.", "In HSE06 some of the charge is in a band at a charge of 0, so that state is left out.", "These further numbers aren't settled. A state at a charge of 0 isn't counted, since some of the charge is in a band. If it is counted, then by HSE06's own states, at 0 and −1, (0/−1) lies 0.09 eV above the valence-band top. The energy of so spread a hole depends on the cell. At its one k-point, the perfect crystal's highest filled level lies 0.25 eV below the valence-band top, and the hole gains up to 0.14 eV by exchange with itself."]}, "run_times": {"this_property": ["Our DFT code, r²SCAN single point (25 atoms, 3×3×3 k-mesh): 21 s on 4 vCPUs (AMD EPYC).", "Our DFT code, HSE06 single point with band energies (25 atoms, 28 k-points, bands at 2 k-points): 4.5 min on 16 vCPUs (AMD EPYC).", "Our DFT code, r²SCAN single point with band energies (25 atoms, 54 k-points, bands at 4 k-points): 17 s on 16 vCPUs (AMD EPYC).", "Our DFT code, r²SCAN DFPT Γ-point phonons, permittivity and Born charges with their ground state (25 atoms, 4×4×4 k-mesh, further k-points of its own for the field's response): 6.5 min on 16 vCPUs (AMD EPYC).", "pydefect, finite-size charge corrections, 10 runs: 2 to 3 s each on 4 vCPUs (AMD EPYC), summing to 22 s.", "Its runs, timed or not, include those on the perfect crystal, and the semilocal search for the defect's structures."]}}